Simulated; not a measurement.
{"formula": "Mn2Pd8Al", "space_group": "C2/m", "property": "relaxed structure and formation energy", "method": {"name": "r²SCAN", "program": "dft", "known_error": "On magnetic metals in our tests, it missed measured formation enthalpies by 0.08 eV per atom and volumes by 2% on average. Its competing phases and elements may have used any of our builds. Put on one zero, their energies agreed within 0.13 meV per atom in nine of ten, but about one magnetic run in fifty ended in another state."}, "notes": ["A learned potential took the relaxation's first steps, and DFT finished it. No distortion of lower symmetry was looked for, except any that an order of spins or orbitals brings, so the crystal may be unstable against one.", "The hull is built from a list of measured and predicted phases of these elements, in the same method. Most of those were relaxed by a learned potential and then loosely by DFT, which in a few left the potential's cell as it was.", "In our tests the cohesive energies of 22 transition metals missed by 0.4 eV per atom on average, and a compound carries its elements' errors in proportion.", "The states at the Fermi level are averaged over about 0.1 eV.", "A label such as Pd1 counts that element's sites, in the structure's order.", "The formation energy is relative to antiferromagnetic δ-Mn (lower in r²SCAN than its usual form), fcc Pd (ferromagnetic in r²SCAN, unlike the real metal; the moments lower that metal by about 10 meV per Pd atom) and fcc Al.", "Our list of phases has no other structure of this formula, so none was compared.", "r²SCAN can give a metal moments that are too large, or that the real one lacks, and can choose the wrong order."], "values": {"formation_energy_eV_per_atom": -0.467, "energy_above_hull_meV_per_atom": 27, "cohesive_energy_eV_per_atom": 4.36, "band_gap_eV": 0.0, "states_at_fermi_level_per_eV_per_atom": 0.3, "unenhanced_sommerfeld_coefficient_mJ_per_K2_per_mol_of_atoms": 0.71, "density_g_per_cm3": 10.11, "volume_Å3_per_atom": 14.75, "magnetic_order": "antiferromagnetic", "kind_of_order_is_decided_in_this_method": true, "net_moment_μB_per_formula_unit": 0.0, "dimensions_of_bonding": 3, "is_polar": false, "nearest_neighbours_Å": {"Pd–Al": 2.64, "Mn–Pd": 2.65}, "neighbours": {"Mn": "10 Pd at 2.65 to 2.76 Å and 2 Mn at 2.89 Å [cuboctahedron]", "Pd1": "1 Al at 2.73 Å, 3 Mn (2 at 2.73 and 1 at 2.74 Å) and 8 Pd at 2.74 to 2.84 Å [cuboctahedron]", "Pd2": "1 Al at 2.64 Å, 3 Mn (1 at 2.65 and 2 at 2.76 Å) and 8 Pd at 2.73 to 2.83 Å [cuboctahedron]", "Pd3": "3 Mn (1 at 2.69 and 2 at 2.73 Å), 7 Pd at 2.71 to 2.77 Å and 2 Al at 2.84 Å [cuboctahedron]", "Pd4": "1 Mn at 2.70 Å, 9 Pd at 2.71 to 2.84 Å and 2 Al at 2.72 Å [cuboctahedron]", "Al": "12 Pd at 2.64 to 2.84 Å [cuboctahedron]"}, "shortest_distances_of_other_pairs_Å": {"Mn–Al": 3.88, "Al–Al": 4.0}, "lowest_mixture_of_other_formulas": [{"formula": "MnPd3", "space_group": "I4/mmm", "share_of_atoms": 0.509, "formation_energy_eV_per_atom": -0.364, "structure_is_from": "the Materials Project"}, {"formula": "Pd13Al5", "space_group": "C2/m", "share_of_atoms": 0.327, "formation_energy_eV_per_atom": -0.714, "structure_is_by_analogy": true}, {"formula": "MnPd2", "space_group": "Pnma", "share_of_atoms": 0.164, "formation_energy_eV_per_atom": -0.454, "structure_is_from": "the Materials Project"}], "energy_above_that_mixture_meV_per_atom": 27}, "structure": {"cell": {"a": 13.855, "b": 3.997, "c": 6.066, "beta": 105}, "sites": [["Mn", "4i", 0.2767, 0, 0.3537], ["Pd", "4i", 0.0948, 0, 0.4537], ["Pd", "4i", 0.1774, 0, 0.9161], ["Pd", "4i", 0.3571, 0, 0.8078], ["Pd", "4i", 0.4584, 0, 0.2656], ["Al", "2a", 0, 0, 0]], "relaxed_in": "r²SCAN", "before_relaxation": {"source": "a calculated one from the Alexandria database", "space_group": "C2/m", "cell": {"a": 13.957, "b": 4.037, "c": 6.113, "beta": 105.21}, "sites": [["Mn", "4i", 0.2789, 0, 0.3495], ["Pd", "4i", 0.0958, 0, 0.455], ["Pd", "4i", 0.1756, 0, 0.9168], ["Pd", "4i", 0.3534, 0, 0.8015], ["Pd", "4i", 0.4595, 0, 0.2621], ["Al", "2a", 0, 0, 0]]}}, "run_times": {"relaxation_and_ground_state": ["The learned potential PET-OMat, first guess at the structure, which DFT may not use (11 atoms): 10 s on 4 vCPUs (AMD EPYC).", "r²SCAN single point (11 atoms, 72 k-points, spin-polarised): 31 s on 4 vCPUs (Intel Xeon).", "r²SCAN single point, 18 runs (spin-polarised): from 13 s (11 atoms, 288 k-points, light settings) to 72 s (22 atoms, 144 k-points, light settings) on 16 vCPUs, summing to 12 min.", "r²SCAN relaxation, 2 runs (11 atoms, 240 k-points, spin-polarised, 5 steps): 26 to 60 s each on 16 vCPUs (Intel Xeon).", "r²SCAN single point with band energies (11 atoms, 600 k-points, bands at 404 k-points, spin-polarised): 84 s on 16 vCPUs (Intel Xeon).", "Together these used 4.0 vCPU-hours."]}}